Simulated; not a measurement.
{"formula": "AgHg2BSe4", "space_group": "I-4", "property": "Seebeck coefficient against doping and temperature", "of": {"carriers": "electrons"}, "method": {"name": "Boltzmann equation at a constant relaxation time, on r²SCAN's bands with spin–orbit coupling and without rVV10", "program": "The DFT code and BoltzTraP2 26.3.1", "known_error": "In our tests on six undoped semimetals at 300 K, it had the wrong sign in four, and missed the measured coefficients by 9 to 177 μV/K. In later tests with the DFT code on ScAs and WSi₂, whose bands overlap by over 1 eV, it had the right signs, and missed their small coefficients by up to 7 μV/K. In our tests on 18 doped crystals with gaps under 1 eV in r²SCAN, it missed 76 measured coefficients by 24 μV/K in the median, and nine in ten by under 100."}, "notes": ["BoltzTraP2 interpolated the bands from 139 k-points that symmetry leaves distinct, and misses further points near the edges by about 3 meV.", "The undoped values hang on the gap, and the coefficient above all on the assumption that electrons and holes have the same relaxation time.", "Each mass is that of one parabolic band with as many electrons and the same conductivity or Seebeck coefficient. Those are of the electrons alone, and count the undoped crystal's own among them.", "The values without an axis are for grains of all orientations side by side.", "While one sign of carrier conducts, the coefficient depends on how the relaxation time changes with energy, and not on its length. The second set of values has scattering in proportion to the density of states, which in doped crystals missed measurements by more, nearly always falling short, and sometimes had the wrong sign.", "Doping only moves the Fermi level in the static crystal's bands, which is crude at 10²¹ per cm³. Phonon drag and polarons are left out, and whether the crystal can be so doped or so heated isn't calculated.", "The remaining notes are on the crystal's structure and ground state.", "r²SCAN+rVV10 puts Cu's and Ag's filled d levels too high, so such a compound's gap is typically 0.6 to 1.1 eV too narrow, and can close.", "With spin–orbit coupling a gap in r²SCAN+rVV10 is usually too narrow, so it needn't be nearer the real one than the gap without."], "caution": "Some of these results are doubtful; see the notes after them.", "structure": {"cell": {"a": 5.777, "c": 11.376}, "sites": [["Ag", "2a", 0, 0, 0], ["Hg", "2b", 0, 0, 0.5], ["Hg", "2c", 0, 0.5, 0.25], ["B", "2d", 0, 0.5, 0.75], ["Se", "8g", 0.1994, 0.2916, 0.8583]], "relaxed_in": "r²SCAN+rVV10", "starting_structure": "a calculated one from the Alexandria database"}, "values": {"net_doping_per_cm3": [1e+18, 1e+19, 1e+20, 1e+21], "seebeck_coefficient_microvolt_per_K": {"300 K": [-111, -46, null, null], "600 K": [-108, -91, null, null], "900 K": [-88, -109, null, null]}, "seebeck_coefficient_with_scattering_by_density_of_states_microvolt_per_K": {"300 K": [-40, -2, null, null], "600 K": [-54, -11, null, null], "900 K": [-42, -24, null, null]}, "seebeck_coefficient_by_axis_microvolt_per_K": {"a": {"300 K": [-110, -45, null, null], "600 K": [-110, -90, null, null], "900 K": [-93, -112, null, null]}, "c": {"300 K": [-119, -50, null, null], "600 K": [-98, -95, null, null], "900 K": [-68, -98, null, null]}}, "conductivity_over_relaxation_time_1e18_per_ohm_m_s": {"300 K": [0.51, 2.7, null, null], "600 K": [0.96, 2.6, null, null], "900 K": [2.1, 2.9, null, null]}, "conductivity_over_relaxation_time_by_axis_1e18_per_ohm_m_s": {"a": {"300 K": [0.63, 3.2, null, null], "600 K": [1.1, 3.0, null, null], "900 K": [2.5, 3.4, null, null]}, "c": {"300 K": [0.28, 1.8, null, null], "600 K": [0.6, 1.7, null, null], "900 K": [1.4, 1.9, null, null]}}, "undoped_seebeck_coefficient_microvolt_per_K": {"300 K": -146, "600 K": -98, "900 K": -83}, "undoped_seebeck_coefficient_with_scattering_by_density_of_states_microvolt_per_K": {"300 K": -124, "600 K": -63, "900 K": -44}, "undoped_seebeck_coefficient_by_axis_microvolt_per_K": {"a": {"300 K": -154, "600 K": -103, "900 K": -89}, "c": {"300 K": -111, "600 K": -79, "900 K": -62}}, "undoped_conductivity_over_relaxation_time_1e18_per_ohm_m_s": {"300 K": 0.15, "600 K": 0.85, "900 K": 2.1}, "undoped_conductivity_over_relaxation_time_by_axis_1e18_per_ohm_m_s": {"a": {"300 K": 0.18, "600 K": 1.0, "900 K": 2.4}, "c": {"300 K": 0.084, "600 K": 0.53, "900 K": 1.4}}, "undoped_carriers_of_each_sign_per_cm3": {"300 K": 2.2e+17, "600 K": 2.2e+18, "900 K": 7.8e+18}, "fermi_level_above_the_conduction_band_bottom_eV": {"300 K": [0.08, 0.25, null, null], "600 K": [0.11, 0.24, null, null], "900 K": [0.17, 0.23, null, null]}, "conductivity_mass_in_electron_masses": {"300 K": [0.056, 0.1, null, null], "600 K": [0.081, 0.11, null, null], "900 K": [0.12, 0.13, null, null]}, "seebeck_mass_in_electron_masses": {"300 K": [0.042, 0.072, null, null], "600 K": [0.057, 0.077, null, null], "900 K": [0.084, 0.096, null, null]}, "highest_power_factor_over_relaxation_time_1e10_W_per_m_K2_s": {"300 K": 0.64, "600 K": 3.4, "900 K": 10}, "doping_at_that_power_factor_per_cm3": {"300 K": 1e+18, "600 K": 6e+19, "900 K": 8e+19}, "seebeck_coefficient_at_that_power_factor_microvolt_per_K": {"300 K": -107, "600 K": -62, "900 K": -103}, "with_a_coefficient_of_at_least_100_microvolt_per_K": {"highest_power_factor_over_relaxation_time_1e10_W_per_m_K2_s": {"600 K": 2.0}, "doping_at_that_power_factor_per_cm3": {"600 K": 7e+18}, "seebeck_coefficient_at_that_power_factor_microvolt_per_K": {"600 K": -101}}, "gap_of_these_bands_eV": 0.07}, "ground_state": {"method": "r²SCAN+rVV10", "program": "dft", "energy_above_hull_meV_per_atom": 49, "magnetic_order": "none"}, "notes_on_the_results": {"notes": ["The undoped crystal's own electrons and holes change the coefficient by 10 μV/K or more up to 10¹⁸ per cm³ at 600 K and up to 10¹⁹ at 900 K, and the second set's often at heavier doping and lower temperature too. Those values hang on the gap, and on giving electrons and holes the same relaxation time. r²SCAN usually makes a gap too narrow. HSE06 gives these bands a gap of 0.59 eV.", "The bands have a gap of 0.07 eV, against a gap of 0.13 eV without spin–orbit coupling. A narrow gap or an overlap can change much with the method, and these results with it.", "Within 0.3 eV of their bottom, the conduction bands have minima at Γ (one valley).", "A null Seebeck coefficient at one doping is where the Fermi level would lie over 0.5 eV beyond the gap, which wasn't calculated.", "The highest power factor is sought among the dopings of 10¹⁷ to 10²¹ per cm³ that give the coefficient the carriers' own sign, and leave the Fermi level within 0.5 eV of the gap. At 600 and 900 K it is still rising at one of those limits. At 600 K its coefficient is under 100 μV/K in size, so the carriers' own conduction of heat would leave a poor thermoelectric."]}, "run_times": {"this_property": ["r²SCAN single point, 2 runs (8 atoms): 8 s (4×4×4 k-mesh) and 18 s (200 k-points) on 4 vCPUs (AMD EPYC).", "r²SCAN single point with band energies, 3 runs (8 atoms, 128 k-points): from 11 s (bands at 3 k-points) to 29 s (bands at 97 k-points) on 4 vCPUs (AMD EPYC), summing to 53 s.", "r²SCAN+SOC single point with band energies, 4 runs (8 atoms, 5×5×5 k-mesh): from 11 s (bands at 3 k-points) to 34 s (bands at 113 k-points) on 16 vCPUs (AMD EPYC), summing to 77 s.", "BoltzTraP2, band interpolation and Boltzmann transport (8 atoms, 8 bands, 139 irreducible k-points): 9 s on 4 vCPUs (Intel Xeon).", "BoltzTraP2, band interpolation and search for valleys (8 atoms, 8 bands, 139 irreducible k-points): 9 s on 4 vCPUs (Intel Xeon).", "Together these used 27 vCPU-minutes."]}}